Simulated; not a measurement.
{"formula": "Mg2B24C", "space_group": "P-4n2", "property": "point defect", "of": {"defect": "N on C's site"}, "method": {"name": "r²SCAN supercell at one k-point, searched from several starting structures in PBEsol, corrected for its size, and set against HSE06's band edges", "program": "VASP 6.6.1, with our DFT code for the band edges and the permittivity, and pydefect 0.10.1 for the correction", "known_error": "Twenty donors' levels were 0.15 eV from measured ones on average, but the seven deeper than 0.1 eV were 0.4 off and the worst 1.4; formation energies were 0.5 eV off for Schottky and Frenkel pairs, nearly all in halides, and a like calculation of neutral oxygen vacancies was 0.8 eV off."}, "notes": ["Charges from +1 to −1 were calculated, in a supercell of 108 atoms whose images lie 10.2 Å apart. There, at one mean-value k-point, away from Γ, VASP relaxed eight defect structures with PBEsol, and then, with r²SCAN, the best at each charge that the defect held. A relaxation stops, often at its first step in the second functional, once it is predicted to gain under 4 meV more in the first or 8 meV in the second, and that gain is counted. One that runs out of steps may have up to 50 meV left. The size correction (after Kumagai and Oba) uses a static permittivity of 10.2.", "The remaining notes are on the crystal's structure and ground state.", "The gap in r²SCAN is typically 20 to 30% too narrow, by our tests."], "caution": "Some of these results are doubtful; see the notes after them.", "values": {"host_band_gap_eV": 3.39, "stable_charges": [1, 0], "transition_levels": [{"charges": "+1/0", "above_valence_band_eV": 3.33, "below_conduction_band_eV": 0.06, "kind": "shallow donor"}], "formation_energy_with_fermi_level_at_valence_band_top_eV": {"+1": -0.41, "0": 2.92, "-1": 6.6}, "formation_energy_with_fermi_level_in_mid_gap_eV": 1.28, "growth_for_these_energies": {"favours_the_defect": "most", "chemical_potentials_from_elements_at_0_K_eV": {"N": -3.44, "C": -1.54}, "in_equilibrium_with": ["elemental B", "solid Mg₂B₂₅ (structure by analogy)", "solid MgB₉N from the Materials Project"]}}, "structure": {"cell": {"a": 8.947, "c": 5.077}, "sites": [["Mg", "2a", 0, 0, 0], ["Mg", "2c", 0, 0.5, 0.25], ["B", "8i", 0.0778, 0.2407, 0.9153], ["B", "8i", 0.0797, 0.3252, 0.5985], ["B", "8i", 0.0926, 0.7692, 0.0874], ["B", "8i", 0.0985, 0.6938, 0.4164], ["B", "8i", 0.116, 0.1283, 0.6245], ["B", "8i", 0.2354, 0.2514, 0.4149], ["C", "2b", 0, 0, 0.5]], "relaxed_in": "r²SCAN", "starting_structure": "a calculated one from the Materials Project"}, "ground_state": {"method": "r²SCAN", "program": "our DFT code", "energy_above_hull_meV_per_atom": 0, "magnetic_order": "none"}, "notes_on_the_results": {"notes": ["Aligned by the mean electrostatic potential, HSE06's valence-band top lies 0.50 eV below r²SCAN's, and its conduction-band bottom 0.15 eV above r²SCAN's, whose gap is 2.74 eV with the supercell's settings. Unless it is said below, a deep level stays put while those edges move, so its depth changes by that edge's shift.", "The level (+1/0) is shallow: no deeper state of its electron was found by a search that began in PBEsol, and a hydrogen-like model with a calculated band mass of 0.42 free-electron masses binds it by roughly 0.056 eV. No negative state was found to be stable in the gap (though the crossing (+1/−1) lies only 0.12 eV inside the conduction band).", "At a charge of +1, it has 4 B at 1.67 Å, where C had 4 B at 1.67 Å.", "At a charge of −1 it or the atoms near it can rearrange, but the best such structure that was found misses being stable by 0.29 eV where it comes nearest: it has 3 B at 1.49 to 1.57 Å, where C had 4 B at 1.67 Å (of which 1 B is now 2.47 Å away), and lies 0.5 Å off the site.", "N₂ is taken as no richer than at 1000 K and 1 bar, and all else is at 0 K. With the Fermi level less than 0.41 eV above the valence-band top its energy is below zero, so it would form until it had pushed the Fermi level back.", "Only the nearest neighbours are listed, so longer bonds may be left out. HSE06 often makes so wide a gap too narrow, by a few tenths of an eV or, in the widest, by over 2 eV, so levels may lie further from one edge or both than is given, and one just inside the true gap may be missed. The edges' error also passes into the formation energies of charged states, and of those with a shallow or localised carrier."]}, "run_times": {"this_property": ["Our DFT code, r²SCAN single point (54 atoms, 24 k-points): 19 s on 4 vCPUs (AMD EPYC).", "Our DFT code, HSE06 single point with band energies (54 atoms, 45 k-points, bands at 1 k-point): 2.7 min on 16 vCPUs (AMD EPYC).", "Our DFT code, r²SCAN single point with band energies (54 atoms, 54 k-points, bands at 4 k-points): 11 s on 16 vCPUs (AMD EPYC).", "Our DFT code, r²SCAN DFPT Γ-point phonons, permittivity and Born charges with their ground state (54 atoms, 54 k-points, further k-points of its own for the field's response): 3.8 min on 16 vCPUs (AMD EPYC).", "pydefect, finite-size charge corrections, 7 runs: 2 to 3 s each on 4 vCPUs, summing to 17 s.", "Its runs, timed or not, include those on the perfect crystal, and any on an element, but not those behind its hull of competing phases."]}}